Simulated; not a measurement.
{"formula": "Tl3Ce2PaS6", "space_group": "C2/m", "property": "band gap", "method": {"name": "HSE06, without phonons or spin–orbit coupling", "program": "dft", "known_error": "In our tests HSE06 and r²SCAN disagreed on which magnets are half-metals, as on Co₂MnSi and Co₂FeSi, and we have no test of one spin's gap against measurement."}, "notes": ["HSE06 exaggerates a metal's splitting of the spins, and can make a half-metal of one that really has no such gap, or no moments.", "The calculation keeps the crystal's symmetry, so it could miss a gap that needs orbitals or charges to order, or atoms to pair.", "The remaining notes are on the crystal's structure and ground state.", "Few compounds of Pa have been made, so a missing competing phase is likelier than usual.", "r²SCAN leaves the 4f electron of trivalent Ce at the Fermi level, which can make an insulator a metal. A partly filled 4f shell has several states in r²SCAN, and a calculation can end in one that is up to 0.1 eV per atom above the lowest.", "A partly filled 5f shell has several states in r²SCAN, and a calculation can end in one that is up to 0.1 eV per atom above the lowest, with another gap and another ranking of the magnetic orders.", "r²SCAN puts the filled 5f levels of protactinium too high and the empty ones too low, which can close a gap, and then makes its magnetic order unreliable.", "r²SCAN+rVV10 can give a metal moments that are too large, or that the real one lacks, and can choose the wrong order."], "caution": "The crystal's structure or ground state is in some doubt; see the notes after the results.", "values": {"band_gap_eV": 0.0, "gap_of_one_spin_eV": 2.85}, "structure": {"cell": {"a": 7.209, "b": 12.471, "c": 7.803, "beta": 107.86}, "sites": [["Tl", "2a", 0, 0, 0], ["Tl", "4g", 0, 0.3318, 0], ["Ce", "4h", 0, 0.1655, 0.5], ["Pa", "2d", 0, 0.5, 0.5], ["S", "4i", 0.2491, 0, 0.7075], ["S", "8j", 0.2282, 0.3389, 0.7031]], "relaxed_in": "r²SCAN+rVV10", "starting_structure": "a calculated one from the Alexandria database"}, "ground_state": {"method": "r²SCAN+rVV10", "program": "dft", "energy_above_hull_meV_per_atom": 95, "band_gap_eV": 0.0, "band_gap_with_spin_orbit_eV": 0.0, "magnetic_order": "ferromagnetic", "kind_of_order_is_decided_in_this_method": false}, "notes_on_the_results": {"notes": ["It is a half-metal in HSE06: the minority spin has a gap of 2.85 eV, with the Fermi level about 2.6 eV above the gap's lower edge.", "In r²SCAN+rVV10 it is a half-metal too.", "The remaining notes are on the crystal's structure and ground state.", "The ground state's moments on protactinium are the spins alone, without the orbital moments that spin–orbit coupling brings. The real moments on protactinium, and their order, may be quite different, or they may vanish.", "The magnetic order is undecided, since an order that lay near or below parallel spins in rougher runs has no final run on this structure.", "A distortion to a lower symmetry shifts atoms by up to 0.01 Å, which is averaged out in the structure that is given.", "Spin–orbit coupling takes the ground state's density of states at the Fermi level from 0.55 to 0.67 per eV per atom."]}, "run_times": {"this_property": ["HSE06 single point with band energies, 2 runs (12 atoms, 48 k-points, bands at 8 k-points, spin-polarised): 9.7 to 69 min each on 32 vCPUs (Intel Xeon).", "PBEsol+U single point, 3 runs (12 atoms, 8 k-points, spin-polarised): 28 s to 3.6 min each on 4 vCPUs (Intel Xeon), summing to 5.0 min.", "PBEsol+U search for the lowest filling of the orbitals (12 atoms, 8 k-points, spin-polarised, light settings): 4.0 min on 4 vCPUs (Intel Xeon).", "HSE06 single point with band energies, with its SCF unconverged, 4 runs (12 atoms, 48 k-points, bands at 8 k-points, spin-polarised): 3.1 to 4.8 min each on 32 vCPUs (Intel Xeon), summing to 16 min.", "Together these used 51 vCPU-hours."]}}